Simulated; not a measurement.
{"material": "amorphous HfAl₂O₅", "defect": "Zn in place of Al", "method": "These results are calculated by density functional theory, in the hybrid HSE06 unless a key names another functional. The film is modelled by 6 periodic cells, with no surface, which were chosen from 8 for a low energy and a wide gap. First the learned potential PET-MAD-S 1.6 quenched them from the melt at about 70 K/ps, with springs to keep hot anions from pairing. r²SCAN then aged each by keeping whichever of over 100 local disturbances lowered it, and r²SCAN+rVV10 relaxed it to zero stress. Plain r²SCAN then relaxed its atoms once more. Each site is a random Al atom of a cell. The film only relaxes about the defect, and isn't melted or annealed with it, so an impurity that was there during growth may be bonded otherwise. Our plane-wave PAW DFT code relaxed each charge at fixed volume and spin, first in r²SCAN (500 eV) from distorted starts and from the neighbouring charges' structures, and then in HSE06 (450 eV) from the best of those, at the k-point (¼, ¼, ¼), with Γ too for the band edges. Spin–orbit coupling and zero-point motion are left out. Charged cells have Kumagai and Oba's correction, and vertical levels that of Gake et al., both in our own code, with the film's dielectric constants from perturbation theory in r²SCAN, at Γ in one to three of its cells.", "known_error": "In our tests, mostly on vacancies, H and main-group guests in oxides and nitrides, a site's thermodynamic level in HSE06 moved by 0.05 eV in VASP at the same structures (root mean square), by 0.2 in a cell four times as large, and by 0.2 with 60% more starts, which moved a mean of six sites by 0.1. Most hardly moved, and a few by 1 eV or more. Those starts moved HSE06's vertical levels by 0.4 eV, and formation energies in both HSE06 and r²SCAN by 0.2, apart from two sites in Si₃N₄. Where we compared them, HSE06's gaps of such cells lay from about 1.5 eV under measured ones (SiO₂ and AlN) to about 1 over (Nb₂O₅), so whether a level near an edge is in a real film's gap isn't settled.", "check_against_measurements": "In HSE06, eleven vertical levels in amorphous oxides were 0.9 eV from measured absorption, photoemission and detrapping energies (root mean square), which misses our bar of 0.6, though an absorption also has the attraction that these leave out. The error in a change was 1.2 eV, against 2.1 for predicting none. HSE06's thermodynamic levels in two silicate glasses failed against redox potentials in melts: under 80% of pairs were in order, and changes were worse than predicting none. A melt compensates each charge and these cells don't, and the errors follow the defect's charge, by about 1 eV for each unit.", "definitions": "A level is the Fermi level at which two relaxed charges are equal in energy, whatever barrier lies between them. A vertical level keeps the atoms of its first charge, and has no attraction between electron and hole. Each method's edges are its own highest filled and lowest empty levels of the same cell with nothing added. They can be tail states, and they and the film's own traps can lie on the miscoordinated atoms that a fast quench leaves. U is the level at which a charge gains an electron less that at which it loses one. It is given only at sites where every carrier is on or beside the defect, and the spin on the Zn changes in both steps with no bond between anions made or broken, so its mean needn't be the difference of the mean levels. A carrier counts as spread if under about half of it lies in a sphere of 15 atoms' volume. So small a cell can't hold a shallow, hydrogen-like state. A state with no unpaired electron is spin-restricted. Each method has its own state of each charge, which is the lowest that it found, except that one with a spread carrier has to be 0.7 eV lower to count, and one with a carrier trapped elsewhere 0.5 eV. Charges that weren't tried can be lower, as the film itself can trap further carriers. A bond is any contact within 0.45 Å of the covalent radii's sum that no third atom bridges at over 80°. Formation energies have the Fermi level at the method's own valence edge, and exchange atoms with hcp Zn and fcc Al. They leave out what the glass itself gained, where undoing the defect shows a gain. If the Zn held all the change, its formal valence would be the charge plus 3. An atom's spin or share is that in its Voronoi cell.", "charges_tried": ["0", "−1"], "site": "1 of 6", "place_angstrom": [7.53, 7.32, 6.59], "bonds_of_the_Al_that_was_there_in_r2scan": "O at 1.76, O at 1.78, O at 1.79, O at 1.92, O at 1.94 Å", "the_host_cells_atoms_by_number_of_bonds_in_r2scan": {"Al": {"4": 7, "5": 19, "6": 2}, "Hf": {"5": 1, "6": 4, "7": 8, "8": 1}, "O": {"2": 2, "3": 48, "4": 20}}, "structure_before_relaxing_made_from_the_r2scan_host": {"lattice_angstrom": [[10.701, 0.429, -0.087], [0.432, 10.55, 0.058], [-0.091, 0.06, 11.03]], "positions_angstrom": {"Al1": [8.18, 1.33, 3.96], "Al2": [1.84, 8.14, 5.42], "Al3": [6.03, 7.65, 1.26], "Al4": [7.5, 6.1, 3.25], "Al5": [4.05, 1.26, 1.24], "Al6": [1.04, 1.0, 4.58], "Al7": [5.02, 3.07, 10.17], "Al8": [5.67, 1.06, 7.17], "Al9": [3.54, 5.79, 11.49], "Al10": [9.41, 4.62, 0.32], "Al11": [4.93, 4.91, 3.36], "Al12": [7.87, 7.43, 9.69], "Al13": [9.04, 1.75, 6.68], "Al14": [6.92, 3.25, 7.72], "Al15": [5.75, 8.58, 8.24], "Al16": [3.57, 0.97, 8.9], "Al17": [1.52, 2.68, 6.97], "Al18": [4.56, 9.72, 5.93], "Al19": [3.55, 9.8, 3.42], "Al20": [8.38, 9.15, 2.15], "Al21": [6.75, 5.09, 10.49], "Al22": [5.56, 7.41, 4.66], "Al23": [1.27, 4.99, 5.55], "Al24": [7.17, 3.0, 2.05], "Al25": [10.53, 2.21, 2.16], "Al26": [9.54, 9.46, 4.95], "Al27": [5.02, 1.67, 4.08], "Hf28": [1.59, 10.29, 7.63], "Hf29": [3.28, 8.94, -0.15], "Hf30": [6.68, 10.73, 10.71], "Hf31": [8.6, 4.65, 5.59], "Hf32": [10.26, 10.85, 10.45], "Hf33": [10.01, 4.77, 8.39], "Hf34": [0.98, 8.99, 2.26], "Hf35": [10.34, 6.63, 2.71], "Hf36": [1.98, 3.88, 2.41], "Hf37": [4.54, 4.37, 6.23], "Hf38": [2.85, 7.07, 8.22], "Hf39": [10.35, 7.93, 7.48], "Hf40": [1.39, 2.87, 10.62], "Hf41": [0.49, 6.99, 10.68], "O42": [7.77, 4.12, 0.75], "O43": [2.21, -0.12, 9.38], "O44": [5.91, 6.91, 2.87], "O45": [2.28, 8.47, 3.8], "O46": [3.92, 5.57, 7.66], "O47": [8.78, 2.19, 2.43], "O48": [4.36, 7.45, 0.81], "O49": [1.09, 3.23, 8.57], "O50": [11.25, 6.41, 8.71], "O51": [6.91, 9.18, 9.52], "O52": [6.84, 9.27, 1.28], "O53": [7.34, 1.5, 7.35], "O54": [7.25, 6.62, 4.98], "O55": [9.96, 6.26, 0.68], "O56": [0.4, 1.39, 6.24], "O57": [4.9, 4.82, 10.82], "O58": [1.22, 8.4, 8.51], "O59": [2.63, 2.28, 1.32], "O60": [0.47, 9.01, 6.15], "O61": [5.11, 2.75, 7.21], "O62": [5.61, 2.14, 0.77], "O63": [2.95, 10.68, 4.95], "O64": [8.56, 2.8, 5.08], "O65": [6.7, 4.52, 6.45], "O66": [4.15, 0.7, 2.89], "O67": [4.6, 5.9, 4.83], "O68": [1.1, 2.42, 3.57], "O69": [1.18, 7.02, 1.69], "O70": [2.02, 4.62, 0.33], "O71": [8.42, 10.05, 3.61], "O72": [3.07, 8.68, 6.64], "O73": [6.48, 3.74, 9.33], "O74": [4.26, 8.16, 9.1], "O75": [5.04, 10.22, 7.71], "O76": [9.79, 9.53, 1.17], "O77": [8.03, 0.95, 10.65], "O78": [5.19, 0.65, 5.5], "O79": [3.66, 5.06, 2.17], "O80": [6.91, 6.78, 0.01], "O81": [4.58, 10.53, 11.15], "O82": [8.78, 3.42, 7.53], "O83": [1.17, 5.21, 3.82], "O84": [10.11, 3.74, 10.13], "O85": [3.32, 2.5, 9.88], "O86": [9.06, 6.25, 7.04], "O87": [5.36, 1.34, 9.22], "O88": [10.69, 4.52, 6.23], "O89": [0.11, 0.19, 3.27], "O90": [10.96, 1.52, 0.46], "O91": [6.58, 1.87, 3.36], "O92": [1.4, 6.61, 6.29], "O93": [8.47, 5.59, 9.7], "O94": [8.94, 0.54, 5.42], "O95": [8.76, 8.59, 6.32], "O96": [2.52, 6.86, 10.29], "O97": [2.85, 9.69, 1.76], "O98": [2.57, 1.3, 7.43], "O99": [10.47, 8.35, 3.78], "O100": [6.9, 7.16, 8.23], "O101": [4.43, 3.36, 4.22], "O102": [6.62, 4.52, 2.99], "O103": [9.51, 8.24, 9.44], "O104": [2.5, 3.84, 6.05], "O105": [8.4, 7.4, 2.43], "O106": [5.84, 8.25, 6.37], "O107": [10.1, 0.73, 8.36], "O108": [1.08, 8.97, 11.05], "O109": [10.76, 3.94, 1.51], "O110": [9.09, 5.32, 3.73], "O111": [4.79, 8.92, 4.29], "Zn112": [7.53, 7.32, 6.59]}}, "gap_in_hse06_ev": 5.98, "gap_in_r2scan_ev": 4.72, "levels": [{"charges": "0/−1", "above_valence_edge_in_hse06_ev": 1.24, "below_conduction_edge_in_hse06_ev": 4.74, "above_valence_edge_in_r2scan_ev": 0.45, "notes_on_hse06": ["Here a carrier lies mainly on the film's atoms beyond the defect's first neighbours at charge 0, in a trap that the film has anyway or that the defect made."]}], "gained_by_the_glass_itself_in_hse06_ev": 0.4, "gained_by_the_glass_itself_in_r2scan_ev": 0.42, "states_in_hse06": [{"charge": "0", "unpaired_electrons": 1, "carriers": "some trapped elsewhere in the film", "lowest_of_the_charges_tried_at_fermi_levels": "below 1.24 eV", "formation_energy_in_r2scan_ev": 5.98, "bonds_of_the_added_Zn": "O at 1.87, O at 1.90, O at 1.90, O at 2.13 Å", "atoms_with_most_spin": [{"atom": "O64", "spin": 0.83, "from_the_added_atom_angstrom": 4.9, "bonds": "Al at 1.86, Hf at 2.11 Å"}], "other_minima": [{"uncorrected_energy_over_this_in_hse06_ev": 0.3, "unpaired_electrons": 1}, {"uncorrected_energy_over_this_in_hse06_ev": 0.55, "unpaired_electrons": 1}, {"uncorrected_energy_over_this_in_hse06_ev": 1.14, "unpaired_electrons": 1, "carriers": "on or beside the defect"}], "unpaired_electrons_tried_in_either_method": [1], "starts": {"HSE06": 4, "r²SCAN": 11}, "largest_force_ev_per_angstrom": 0.025, "relaxed_positions_of_atoms_that_moved_over_0.15_angstrom": {"Al4": [7.4, 6.23, 3.3], "Al6": [1.19, 1.01, 4.53], "Al7": [4.95, 3.26, 10.25], "Al8": [5.51, 1.08, 7.14], "Al9": [3.58, 5.91, 11.4], "Al11": [4.86, 4.75, 3.12], "Al13": [8.92, 1.5, 7.12], "Al15": [5.85, 8.76, 8.48], "Al16": [3.52, 0.91, 9.25], "Al17": [2.05, 2.52, 7.04], "Al18": [4.43, 9.99, 5.8], "Al19": [3.71, 9.62, 3.32], "Al22": [5.25, 7.12, 4.76], "Al24": [7.38, 3.16, 2.18], "Al26": [9.69, 9.67, 5.01], "Al27": [4.92, 1.65, 3.81], "Hf31": [8.51, 4.87, 5.7], "Hf33": [10.13, 4.7, 8.26], "Hf37": [4.6, 4.77, 6.61], "Hf38": [3.14, 7.19, 7.98], "O43": [1.9, 0.13, 9.53], "O46": [3.67, 5.33, 8.25], "O47": [8.89, 2.29, 2.62], "O48": [4.44, 7.58, 0.69], "O49": [1.17, 3.05, 8.45], "O51": [7.04, 9.16, 9.73], "O53": [7.22, 1.47, 7.44], "O54": [7.04, 6.64, 5.02], "O56": [0.9, 1.36, 6.24], "O57": [4.99, 4.91, 10.91], "O58": [1.38, 8.36, 8.44], "O59": [2.55, 2.18, 1.22], "O62": [5.47, 2.06, 0.57], "O63": [3.14, 10.73, 4.65], "O64": [7.92, 2.97, 5.0], "O65": [6.72, 4.73, 6.73], "O66": [4.36, 0.43, 2.67], "O67": [4.55, 5.47, 4.66], "O71": [8.48, 10.17, 3.74], "O72": [3.0, 9.01, 6.56], "O74": [4.21, 8.58, 9.05], "O75": [5.7, 9.77, 7.07], "O76": [9.76, 9.66, 1.27], "O78": [5.01, 0.97, 5.4], "O79": [3.59, 5.29, 2.06], "O81": [4.43, 10.6, 10.97], "O82": [8.77, 3.33, 7.39], "O87": [5.26, 0.88, 8.97], "O88": [10.6, 4.6, 6.11], "O91": [6.56, 1.93, 3.21], "O94": [9.07, 0.9, 5.47], "O95": [8.94, 8.79, 6.37], "O98": [3.02, 1.04, 7.49], "O100": [6.76, 7.27, 8.29], "O101": [4.06, 3.14, 3.32], "O104": [2.65, 3.87, 6.08], "O106": [4.6, 6.97, 6.53], "O109": [10.85, 3.87, 1.41], "O110": [8.98, 5.42, 3.8], "O111": [4.87, 8.83, 4.48], "Zn112": [7.51, 7.56, 6.6]}}, {"charge": "−1", "unpaired_electrons": 0, "lowest_of_the_charges_tried_at_fermi_levels": "above 1.24 eV", "formation_energy_in_r2scan_ev": 6.43, "correction_included_in_hse06_ev": 0.1, "bonds_of_the_added_Zn": "O at 1.86, O at 1.87, O at 1.93, O at 2.05 Å", "other_minima": [{"uncorrected_energy_over_this_in_hse06_ev": 0.72, "unpaired_electrons": 0}], "unpaired_electrons_tried_in_either_method": [0], "starts": {"HSE06": 3, "r²SCAN": 9}, "largest_force_ev_per_angstrom": 0.015, "relaxed_positions_of_atoms_that_moved_over_0.15_angstrom": {"Al1": [8.13, 1.46, 4.06], "Al4": [7.39, 6.28, 3.3], "Al6": [1.18, 1.02, 4.52], "Al7": [4.93, 3.25, 10.24], "Al8": [5.51, 1.09, 7.12], "Al9": [3.57, 5.91, 11.4], "Al11": [4.85, 4.76, 3.12], "Al13": [8.92, 1.52, 7.09], "Al15": [5.85, 8.75, 8.45], "Al16": [3.51, 0.91, 9.23], "Al17": [2.04, 2.51, 7.02], "Al18": [4.41, 10.01, 5.79], "Al19": [3.69, 9.62, 3.32], "Al20": [8.35, 9.29, 2.25], "Al22": [5.25, 7.15, 4.76], "Al24": [7.46, 3.22, 2.29], "Al26": [9.65, 9.64, 5.03], "Al27": [4.96, 1.66, 3.77], "Hf33": [10.14, 4.7, 8.24], "Hf36": [2.13, 3.86, 2.38], "Hf37": [4.63, 4.77, 6.61], "Hf38": [3.12, 7.18, 7.97], "O43": [1.89, 0.12, 9.51], "O46": [3.68, 5.32, 8.24], "O47": [8.94, 2.28, 2.61], "O48": [4.44, 7.58, 0.67], "O49": [1.17, 3.04, 8.44], "O51": [7.01, 9.16, 9.72], "O54": [7.0, 6.66, 5.0], "O56": [0.89, 1.35, 6.23], "O57": [4.98, 4.9, 10.91], "O58": [1.37, 8.35, 8.45], "O59": [2.54, 2.18, 1.22], "O62": [5.43, 2.03, 0.52], "O63": [3.12, 10.74, 4.65], "O64": [8.03, 3.02, 4.93], "O65": [6.73, 4.73, 6.74], "O66": [4.34, 0.43, 2.66], "O67": [4.53, 5.49, 4.66], "O71": [8.47, 10.19, 3.74], "O72": [2.98, 9.0, 6.55], "O74": [4.2, 8.57, 9.03], "O75": [5.67, 9.79, 7.07], "O76": [9.76, 9.68, 1.26], "O78": [5.0, 0.99, 5.38], "O79": [3.59, 5.31, 2.07], "O81": [4.42, 10.58, 10.94], "O86": [9.21, 6.25, 7.1], "O87": [5.25, 0.9, 8.96], "O91": [6.58, 1.91, 3.15], "O94": [9.09, 0.82, 5.49], "O95": [8.91, 8.73, 6.37], "O98": [3.02, 1.03, 7.47], "O100": [6.75, 7.25, 8.31], "O101": [4.07, 3.15, 3.31], "O104": [2.66, 3.86, 6.07], "O105": [8.38, 7.54, 2.51], "O106": [4.6, 6.98, 6.53], "O107": [9.98, 0.65, 8.29], "O109": [10.86, 3.88, 1.4], "O110": [8.98, 5.46, 3.77], "O111": [4.85, 8.85, 4.49]}}]}